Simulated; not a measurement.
{"formula": "Pa2Pt4BeSi3", "space_group": "P-4m2", "property": "Bader charges", "method": {"name": "r²SCAN, with Bader's analysis of the density", "program": "our DFT code", "known_error": "In our tests on over 100 crystals, our DFT code's and VASP's mean charges of an element differed by 0.01 e in the median, and by about 0.3 e at most, in perchlorates, where our DFT code's match a calculation with all the electrons."}, "notes": ["Sites are numbered by element in the order of the structure's list, and are given only where an element's atoms differ by 0.05 e or more.", "A Bader charge is not an oxidation state: in a salt it's usually smaller, and in an alloy it also counts how the atoms share the space.", "Our own script averages the atoms' charges, and gives any maximum of the density on a bond between two like atoms of a non-metal or metalloid to those atoms.", "Electrons between the atoms, as in an electride, count as an atom's unless the density has a maximum there.", "The values leave out spin–orbit coupling.", "The remaining notes are on the crystal's structure and ground state.", "Few compounds of Pa have been made, so a missing competing phase is likelier than usual.", "DFT can miss strong correlation in the 5f bands of protactinium, so the real states at the Fermi level may be quite different."], "values": {"mean_charges_e": {"Pa": 1.89, "Pt": -2.02, "Be": 1.46, "Si": 0.95}, "charges_of_unlike_sites_e": {"Pt1": -1.4, "Pt2": -1.39, "Pt3": -2.64}, "mean_basin_volumes_Å3": {"Pa": 19.9, "Pt": 23.2, "Be": 2.9, "Si": 10.7}}, "structure": {"cell": {"a": 4.149, "c": 9.742}, "sites": [["Pa", "2g", 0, 0.5, 0.2598], ["Pt", "1a", 0, 0, 0], ["Pt", "1b", 0.5, 0.5, 0], ["Pt", "2g", 0, 0.5, 0.6244], ["Be", "1c", 0.5, 0.5, 0.5], ["Si", "1d", 0, 0, 0.5], ["Si", "2g", 0, 0.5, 0.8652]], "relaxed_in": "r²SCAN", "starting_structure": "a calculated one from the Alexandria database"}, "ground_state": {"method": "r²SCAN", "program": "our DFT code", "energy_above_hull_meV_per_atom": 0, "magnetic_order": "none"}, "run_times": {"this_property": ["Our DFT code, r²SCAN single point with Bader charges (10 atoms, 576 k-points): 2.2 min on 4 vCPUs (Intel Xeon)."]}}